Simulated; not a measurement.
{"formula": "LiBa3Pu2O9", "space_group": "P1", "property": "relaxed structure and formation energy", "method": {"name": "r²SCAN+U (U = 1 eV on Pu)", "program": "dft", "known_error": "On 18 oxides and halides of Np and Pu in our tests, each left out of the fit of its elements' energies, it missed measured formation enthalpies by 0.04 eV per atom on average, but, partly against estimated enthalpies, it put some halides 0.05 to 0.27 too low."}, "notes": ["A learned potential took the relaxation's first steps, and DFT finished it. No distortion of lower symmetry was looked for, except any that an order of spins or orbitals brings, so the crystal may be unstable against one.", "The values with spin–orbit coupling rest on a further run, with no atom moved and the spins started along c. All the others leave it out.", "The hull is built from a list of measured and predicted phases of these elements, in the same method. Most of those were relaxed by a learned potential and then loosely by DFT, which in a few left the potential's cell as it was.", "The energies of the metals with a U, and of O₂, F₂ and Cl₂, each have a shift that is fitted to measured formation enthalpies.", "The density takes Pu's mass number as 244.", "A label such as Ba1 counts that element's sites, in the structure's order.", "The formation energy is relative to bcc Li, bcc Ba, Pu's fitted energy and O₂'s fitted energy.", "Our list of phases has no other structure of this formula, so none was compared.", "The moments on plutonium are the spins alone, without the orbital moment, which opposes the spin and is usually as large or larger. The real moments on plutonium, and their order, may be quite different, or they may vanish.", "Plutonium has no stable isotope, so this crystal is radioactive.", "Its gap is called direct or indirect in the zone of the magnetic cell, which is twice as large as the crystal's primitive cell and folds its bands.", "The formation energy isn't corrected for spin–orbit coupling.", "In our tests on NpO₂ and PuO₂, the gap in r²SCAN+U was 0.9 to 1.4 eV too narrow (against the measured gaps in McCleskey et al., J. Appl. Phys. 113, 013515, 2013).", "With spin–orbit coupling a gap in r²SCAN+U is usually too narrow, so it needn't be nearer the real one than the gap without.", "r²SCAN+U can choose the wrong magnetic order, or give one to a crystal that really has none.", "With a U, an order of the f orbitals can distort a crystal far more than it really does."], "caution": "Some of these results are doubtful; see the notes after them.", "structure": {"cell": {"a": 6.003, "b": 6.006, "c": 7.452, "alpha": 89.4, "beta": 89.91, "gamma": 60.18}, "sites": [["Li", "1a", 0, 0, 0], ["Ba", "1a", 0.3298, 0.3413, 0.8795], ["Ba", "1a", 0.6599, 0.6804, 0.1699], ["Ba", "1a", 0.9912, 0.0192, 0.529], ["Pu", "1a", 0.3265, 0.3511, 0.3551], ["Pu", "1a", 0.6589, 0.6814, 0.6974], ["O", "1a", 0.1614, 0.6474, 0.1879], ["O", "1a", 0.2, 0.1545, 0.2101], ["O", "1a", 0.3418, 0.8382, 0.8583], ["O", "1a", 0.4562, 0.5608, 0.5102], ["O", "1a", 0.5009, 0.0475, 0.5425], ["O", "1a", 0.6521, 0.1933, 0.2103], ["O", "1a", 0.8187, 0.3408, 0.8403], ["O", "1a", 0.8383, 0.8182, 0.8584], ["O", "1a", 0.9841, 0.5131, 0.5087]], "relaxed_in": "r²SCAN+U (U = 1 eV on Pu)", "before_relaxation": {"source": "a calculated one from the Alexandria database", "space_group": "P-3m1", "cell": {"a": 6.042, "c": 7.495}, "sites": [["Li", "1a", 0, 0, 0], ["Ba", "1b", 0, 0, 0.5], ["Ba", "2d", "1/3", "2/3", 0.1443], ["Pu", "2d", "1/3", "2/3", 0.6697], ["O", "3f", 0.5, 0, 0.5], ["O", "6i", 0.1736, 0.8264, 0.8254]]}}, "values": {"formation_energy_eV_per_atom": -2.963, "energy_above_hull_meV_per_atom": 40, "band_gap_eV": 1.35, "gap_is_direct": false, "least_direct_gap_eV": 1.36, "density_g_per_cm3": 7.49, "volume_Å3_per_atom": 15.54, "magnetic_order": "antiferromagnetic", "kind_of_order_is_decided_in_this_method": false, "net_moment_μB_per_formula_unit": 0.0, "band_gap_with_spin_orbit_eV": 1.23, "dimensions_of_bonding": 3, "is_polar": true, "nearest_neighbours_Å": {"Pu–O": 1.98, "Li–O": 2.07, "Ba–O": 2.78}, "neighbours": {"Li": "6 O at 2.07 to 2.43 Å [LiO₆ octahedron, uneven bonds, angles 82 to 96°]", "Ba1, Ba2 and Ba3": "12 O at 2.78 to 3.39 Å [BaO₁₂ cuboctahedron]", "Pu1": "6 O at 1.98 to 2.13 Å [PuO₆ octahedron]", "Pu2": "6 O at 2.04 to 2.22 Å [PuO₆ octahedron, angles 87 to 93°]", "O1, O2 and O6": "1 Pu at 1.98 to 2.01 Å, 1 Li at 2.30 to 2.43 Å and 4 Ba at 2.81 to 3.22 Å", "O3, O7 and O8": "1 Pu at 2.04 to 2.06 Å, 1 Li at 2.07 to 2.13 Å and 4 Ba at 2.84 to 3.11 Å", "O4, O5 and O9": "2 Pu at 2.10 to 2.22 Å (166 to 173° apart) and 4 Ba at 2.78 to 3.39 Å"}, "shortest_distances_of_other_pairs_Å": {"Li–Ba": 3.51, "Ba–Pu": 3.52}, "lowest_mixture_of_other_formulas": [{"formula": "LiBa2PuO6", "space_group": "C2/m", "share_of_atoms": 0.667, "formation_energy_eV_per_atom": -2.814, "structure_is_from": "Alexandria"}, {"formula": "BaPuO3", "space_group": "Pnma", "share_of_atoms": 0.333, "formation_energy_eV_per_atom": -3.381, "structure_is_from": "the Materials Project"}], "energy_above_that_mixture_meV_per_atom": 40}, "notes_on_the_results": {"notes": ["The crystal's relaxation began in space group P-3m1 with 15 atoms in the primitive cell, and didn't keep that symmetry.", "Through its 6 O, Li shares faces with 8 Ba, and corners with 6 Pu. Through their 12 O, Ba1 and Ba2 each share faces with 3 Li, 6 Ba and 5 Pu, and corners with 12 Ba. Through its 12 O, Ba3 shares faces with 2 Li, 6 Ba and 6 Pu, and corners with 12 Ba. Through its 6 O, each Pu shares faces with 8 Ba, and corners with 3 Li and 3 Pu (Pu–O–Pu 166 to 173°).", "The magnetic order is undecided, since the lowest states are too close to rank with confidence.", "Occupations of the f shells' natural orbitals, out of 1 for each spin, with U = 1 eV on Pu: Pu2, majority 0.99, 0.98 × 2, 0.33, 0.31 × 2, 0.07 and minority 0.20 × 2, 0.19, 0.10, 0.08, 0.07, 0.00; Pu1, majority 0.99, 0.98, 0.50, 0.47, 0.35, 0.20, 0.19 and minority 0.27, 0.26 × 2, 0.15 × 2, 0.10, 0.00. These 5f orbitals are found without spin–orbit coupling, which would mix them, so the real states are combinations of them.", "The electrons with a U may settle in several states, and this is the lowest that a search found in this cell. The orbitals with a U have less symmetry than the starting structure, and the atoms were free to follow."]}, "run_times": {"relaxation_and_ground_state": ["The learned potential PET-OMat, first guess at the structure, which DFT may not use (15 atoms): 7 s on 4 vCPUs (AMD EPYC).", "r²SCAN+U single point, 5 runs (15 atoms): from 27 s to 3.2 min (both of those: 36 k-points, spin-polarised) on 4 vCPUs (Intel Xeon), summing to 8.3 min.", "r²SCAN+U single point, 24 runs (spin-polarised): from 18 s (30 atoms, 12 k-points, light settings) to 3.4 min (15 atoms, 48 k-points) on 16 vCPUs, summing to 28 min.", "r²SCAN+U search for the lowest filling of the orbitals, 3 runs (spin-polarised, light settings): from 2.2 min (30 atoms, 9 k-points) to 16 min (15 atoms, 18 k-points) on 4 vCPUs (Intel Xeon), summing to 26 min.", "r²SCAN+U relaxation, 6 runs (spin-polarised): from 6.8 min (15 atoms, 168 k-points, 2 steps) to 23 min (15 atoms, 100 k-points, 26 steps) on 16 vCPUs, summing to 83 min.", "r²SCAN+U single point with band energies, 3 runs (30 atoms, spin-polarised): from 65 s (16 k-points, bands at 12 k-points) to 6.1 min (84 k-points, bands at 102 k-points) on 16 vCPUs (Intel Xeon), summing to 9.9 min.", "r²SCAN+U+SOC single point with band energies (30 atoms, 16 k-points, bands at 12 k-points): 9.7 min on 16 vCPUs (Intel Xeon).", "r²SCAN+U+SOC single point with band energies (30 atoms, 16 k-points, with a search for the band edges over many further k-points): 51 min on 32 vCPUs (Intel Xeon).", "Together these used 64 vCPU-hours."]}}